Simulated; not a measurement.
{"formula": "Ca3MgTe4", "space_group": "Cmmm", "property": "Bader charges", "method": {"name": "r²SCAN+rVV10, with Bader's analysis of the density", "program": "our DFT code", "known_error": "In our tests on over 100 crystals, our DFT code's and VASP's mean charges of an element differed by 0.01 e in the median, and by about 0.3 e at most, in perchlorates, where our DFT code's match a calculation with all the electrons."}, "notes": ["A Bader charge is not an oxidation state: in a salt it's usually smaller, and in an alloy it also counts how the atoms share the space.", "Our own script averages the atoms' charges, and gives any maximum of the density on a bond between two like atoms of a non-metal or metalloid to those atoms.", "The values leave out spin–orbit coupling.", "The remaining notes are on the crystal's structure and ground state.", "The gap in r²SCAN+rVV10 is typically 20 to 30% too narrow, by our tests.", "With spin–orbit coupling a gap in r²SCAN+rVV10 is usually too narrow, so it needn't be nearer the real one than the gap without."], "structure": {"cell": {"a": 8.832, "b": 12.506, "c": 4.417}, "sites": [["Ca", "2a", 0, 0, 0], ["Ca", "4f", 0.25, 0.25, 0.5], ["Mg", "2b", 0.5, 0, 0], ["Te", "4h", 0.2632, 0, 0.5], ["Te", "4i", 0, 0.2558, 0]], "relaxed_in": "r²SCAN+rVV10", "starting_structure": "a calculated one, made by putting other elements into a structure from the Materials Project or the Crystallography Open Database and relaxing it with the learned potential PET-OMat"}, "values": {"mean_charges_e": {"Ca": 1.47, "Mg": 1.65, "Te": -1.51}, "mean_basin_volumes_Å3": {"Ca": 14.5, "Mg": 7.3, "Te": 48.3}}, "ground_state": {"method": "r²SCAN+rVV10", "program": "our DFT code", "energy_above_hull_meV_per_atom": 30, "magnetic_order": "none"}, "run_times": {"this_property": ["Our DFT code, r²SCAN+rVV10 single point with Bader charges (8 atoms, 144 k-points): 19 s on 4 vCPUs (AMD EPYC)."]}}